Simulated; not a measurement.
{"formula": "Cr2Pt5Al", "space_group": "Pbam", "property": "orbital make-up of the electronic states", "method": {"name": "r²SCAN, with Löwdin's projections of the states", "program": "our DFT code", "known_error": "In our tests on 61 crystals, our DFT code and VASP agreed within 0.05 eV on a centre and 1 point on a share nine times in ten, but another choice of orbitals often changes a share by 10 to 60% of itself, and typically moves a centre by 0.1 eV, or by 0.3 for an early metal's d and 0.7 for a metal's p."}, "notes": ["Our DFT code projects the states on free atoms' orbitals, made orthogonal by Löwdin's method, and our own script averages over energy, so counts and shares are approximate.", "A shell's centre is the mean energy of the middle 80% of its filled states, over all its element's atoms, and its marks are the means around their 10% and 90% points. Its count includes its share of the bonds, so a formally empty shell has one too.", "Energies are from the Fermi level, and states are counted down to −12 eV, or −17 for Cr 3d and Al 3p. A shell may have gaps between its marks, so its centre is a mean and needn't be a level. Weight in a distant band can pull a mark far out, and the centre too.", "Densities of states are of both spins, and are converged to about 5%, except beside narrow peaks and in dips. Those at the Fermi level are averaged over about 0.1 eV, so beside a steep edge they take in its tail.", "The rest of the states lies in shells that aren't named, such as most elements' outer s, or in no orbital, as between the atoms. Most metals' empty p shells aren't projected on, so their neighbours' counts and shares take in part of that weight.", "These states are calculated without spin–orbit coupling, which would split Pt 5d.", "The remaining notes are on the crystal's structure and ground state.", "r²SCAN puts the magnetic metals Cr, Fe and Co too low in energy beside many of their compounds, so one that has been made can seem unstable, most of all where that element is among its competing phases.", "r²SCAN can give a metal moments that are too large, or that the real one lacks, and can choose the wrong order."], "values": {"filled_shells": {"Cr 3d": {"electrons_per_atom": 4.9, "centre_eV": -2.09, "lower_mark_eV": -5.3, "upper_mark_eV": -0.4}, "Pt 5d": {"electrons_per_atom": 9.0, "centre_eV": -3.76, "lower_mark_eV": -6.0, "upper_mark_eV": -1.3}, "Al 3p": {"electrons_per_atom": 2.3, "centre_eV": -4.6, "lower_mark_eV": -7.5, "upper_mark_eV": -1.3}}, "states_at_the_fermi_level_per_eV_per_atom": 0.62, "mean_states_per_eV_per_atom_in_ranges_from_the_fermi_level": {"−1.5 to 0 eV": 0.91, "−0.3 to 0 eV": 0.62, "0 to 0.3 eV": 0.51, "0 to 1.5 eV": 0.45}, "shares_at_the_fermi_level_percent": {"Pt 5d": 45, "Cr 3d": 44, "Al 3p": 2, "the rest": 8}, "states_at_the_fermi_level_per_eV_per_atom_of_its_element": {"Cr 3d": 1.1, "Pt 5d": 0.45, "Al 3p": 0.11}}, "structure": {"cell": {"a": 5.447, "b": 10.826, "c": 3.984}, "sites": [["Cr", "4g", 0.2067, 0.1351, 0], ["Pt", "2b", 0, 0, 0.5], ["Pt", "4g", 0.2102, 0.3886, 0], ["Pt", "4h", 0.0443, 0.7416, 0.5], ["Al", "2d", 0, 0.5, 0.5]], "relaxed_in": "r²SCAN", "starting_structure": "a calculated one from the Alexandria database"}, "ground_state": {"method": "r²SCAN", "program": "our DFT code", "energy_above_hull_meV_per_atom": 25, "magnetic_order": "ferromagnetic"}, "notes_on_the_results": {"notes": ["Within 1.5 eV of the Fermi level the density of states, per eV and atom and averaged over about 0.1 eV, is highest (1.30) at −1.15 eV. Within 1.5 eV of the Fermi level it is lowest (0.38) at +0.40 eV."]}, "run_times": {"this_property": ["Our DFT code, r²SCAN single point with density of states (16 atoms, 252 k-points, 1,224-point k-mesh for the density of states, spin-polarised): 2.6 min on 16 vCPUs (Intel Xeon)."]}}